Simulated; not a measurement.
{"material": "amorphous SiO₂/largely crystalline HfO₂ with an oxide layer of 75% Ce and 25% Al", "family": "dipole layers between amorphous silica and largely crystalline hafnia", "design": {"dopant": "Al", "codopant": "Ce", "share": 75}, "added_cations_1e14_per_cm2": {"Al": 1.81, "Ce": 5.44}, "method": "Learned potentials made this structure. NEP89 quenched the two films, and PET-MAD relaxed them, and then, with every mass set to 25 u, melted the middle of the stack at 5000 K, held it at 3200 K for 4.5 ps, cooled it to 1400 K in 9 ps and then to 100 K, and relaxed it. r²SCAN at 500 eV (PAW, Γ point, dipole correction) then relaxed it for up to 12 steps, towards 0.12 eV/Å. Atoms tagged 0 stayed where the potentials put them, and those tagged 2 moved as one body. The undoped stacks' and crystalline oxides' values were calculated beforehand in the DFT code, with the same PAW files. A threshold shift is the vacuum step of a blank, which is the same stack with a layer of HfO₂, less this stack's.", "check_against_measurements": "This method missed its check: for six elements, differences between mean shifts were 0.32 V off, where 0.25 was allowed and predicting no change gives 0.44. That supports a large change's direction, and not its size. The other quantities are unchecked. Measured with Al alone, in other stacks: +40 mV for each 10¹⁴/cm² (Suarez-Segovia et al., IEEE Electron Device Letters), and +0.12 V for 0.56 nm of its oxide (Zheng et al., IEEE Transactions on Electron Devices, 2022). No measured shift was compared for Ce.", "limits": "There is no silicon channel, gate metal or fixed charge, and the layer was put at the interface by hand. The potentials have no explicit long-range electrostatics. PET-MAD's energies favour large dipoles more than r²SCAN's do, so it probably exaggerates differences between layers. The slab's free faces can set its gap. The melt's height is fixed by an assumed volume for each oxide, which the added thickness mostly repeats.", "note": "This is one small glass. Its step scatters from glass to glass by 0.6 to 1.2 V, depending on the layer, so only the mean of many is a prediction. A state's shares are as the DFT code divides it among the atoms, and another division would give other shares.", "zero_of_the_shifts": "The blank only adds HfO₂ to HfO₂, which should shift nothing, yet its vacuum step lies 0.26 ± 0.05 V from that of the stack with no layer, for an unknown cause. So the zero of these shifts is unsure by about that much, and those from the blank were mostly more negative than the measured ones.", "threshold_shift_of_all_cells_V": {"mean": -0.369, "standard_error": 0.062, "cells": 121, "mean_from_the_stack_with_no_layer": -0.102}, "r2SCAN": {"vacuum_step_hafnia_less_silica_eV": -2.011, "slab_gap_eV": 1.652, "highest_filled_state_shares": {"O": 0.93, "Si": 0.01, "Hf": 0.02, "Ce": 0.02, "Al": 0.02}, "lowest_empty_state_shares": {"O": 0.05, "Si": 0.0, "Hf": 0.01, "Ce": 0.94, "Al": 0.0}, "threshold_shift_V": 0.722, "largest_force_left_eV_per_angstrom": 0.098, "dopants": {"Al": {"effective_coordination_number": 3.96, "oxygen_bond_angstrom": 1.77, "share_of_its_oxygens_on_Si": 0.43, "share_of_its_oxygens_on_Hf": 0.29}, "Ce": {"effective_coordination_number": 4.9, "oxygen_bond_angstrom": 2.221, "share_of_its_oxygens_on_Si": 0.3, "share_of_its_oxygens_on_Hf": 0.52}}, "Si_O_Si_bridges": 42, "oxygens_on_one_Si": 12, "O_O_bonds": 0}, "structure_from_the_learned_potentials": {"cell_angstrom": [10.5, 10.5, 29.0], "elements": "O O O Si O Si Si Si Si O O O Si O O Si O O Si O Si O O Si O Si O Si O Si O O O O O Si O O Si O Si O O O O O O Si O O O O O O O Si O Si Si Si Si O Si O O O O O Si O O O O Hf O Hf Hf O O O O O O O O O Hf Hf O O O Hf O Hf O O O O Hf O Hf O O O Hf O Hf Hf O O O O Hf Hf Hf O Hf Hf O Hf O O O Hf Hf Hf O O O Hf O Hf O O O O O O O O Hf O O O O Ce O O Ce Ce O Ce O O O O Ce Al O O O O O O Ce O Al", "tags": "10100111100101111100001100001000111111010101001000010001111010110101010022122122122221112121112222212211211121221221111211112212122111212111122211111111111111111111111", "positions_angstrom": [[2.677, 5.026, 10.405], [8.64, 5.703, 7.527], [2.208, 9.785, 9.088], [5.654, 4.928, 6.717], [6.681, 10.021, 8.827], [5.866, 0.886, 9.134], [0.937, 3.913, 13.158], [3.189, 5.211, 11.979], [1.528, 4.754, 9.252], [6.353, 4.644, 8.164], [8.553, 8.902, 7.409], [1.446, 2.876, 12.016], [1.719, 0.686, 8.508], [8.906, 0.238, 15.983], [8.71, 6.598, 11.781], [9.188, 0.178, 11.426], [4.546, 0.366, 9.963], [9.798, 1.656, 11.129], [2.967, 1.622, 5.939], [2.766, 3.223, 5.628], [8.082, 9.222, 8.906], [2.188, 3.916, 7.997], [7.87, 7.723, 9.513], [0.596, 2.494, 10.713], [8.873, 7.211, 5.38], [7.969, 4.474, 8.374], [9.904, 9.843, 5.368], [2.728, 4.519, 6.582], [10.278, 3.129, 17.759], [0.227, 0.651, 5.909], [0.451, 7.987, 6.75], [4.494, 1.259, 5.446], [4.939, 8.998, 14.291], [9.054, 10.01, 9.936], [8.146, 4.958, 9.899], [2.682, 8.284, 9.379], [1.525, 1.608, 9.771], [6.178, 6.44, 10.972], [8.563, 2.838, 5.986], [3.09, 9.943, 12.22], [8.208, 5.837, 5.956], [6.624, 1.839, 10.24], [2.876, 1.287, 7.533], [6.78, 3.059, 12.707], [8.455, 3.114, 7.6], [5.592, 3.574, 5.852], [1.798, 5.318, 12.887], [9.53, 8.482, 6.196], [0.432, 0.506, 7.525], [6.58, 5.996, 5.909], [1.726, 0.815, 5.247], [1.656, 7.812, 10.563], [4.114, 5.325, 6.843], [0.811, 6.047, 8.536], [7.326, 1.817, 5.571], [7.762, 6.456, 10.504], [5.484, 8.953, 11.673], [4.511, 10.282, 11.518], [4.976, 7.5, 11.166], [1.43, 6.865, 7.284], [6.643, 1.689, 11.894], [1.761, 5.754, 6.133], [8.394, 0.763, 17.426], [0.321, 3.872, 9.89], [8.563, 4.352, 5.3], [3.852, 6.74, 12.125], [5.712, 1.647, 7.684], [4.192, 7.94, 9.826], [5.797, 2.002, 6.114], [9.983, 9.696, 12.448], [2.737, 7.598, 7.914], [9.898, 2.016, 5.605], [8.198, 3.219, 21.94], [9.672, 10.218, 23.324], [9.47, 8.491, 19.536], [9.674, 3.218, 23.324], [1.835, 8.468, 22.221], [1.547, 10.201, 18.16], [0.468, 4.966, 23.692], [2.948, 6.718, 21.937], [9.558, 8.279, 16.576], [5.669, 6.72, 21.743], [8.527, 1.469, 23.753], [3.276, 4.968, 23.751], [8.196, 6.721, 21.94], [3.844, 7.111, 18.981], [3.039, 1.198, 18.519], [2.731, 8.554, 18.154], [0.467, 8.469, 23.695], [1.237, 3.122, 14.511], [5.668, 10.218, 21.743], [5.824, 10.454, 19.574], [2.601, 1.427, 16.476], [0.134, 6.709, 19.643], [0.421, 3.217, 21.736], [5.716, 1.468, 23.7], [2.95, 3.218, 21.936], [8.527, 8.47, 23.753], [4.422, 3.217, 23.327], [6.577, 8.44, 19.926], [7.085, 1.47, 22.228], [3.274, 1.469, 23.75], [4.132, 5.886, 16.574], [9.325, 6.423, 18.069], [7.087, 4.969, 22.226], [9.872, 4.216, 13.06], [5.614, 6.454, 19.64], [7.989, 8.158, 17.994], [0.419, 10.217, 21.737], [4.328, 4.774, 19.509], [0.419, 6.719, 21.738], [8.528, 4.971, 23.752], [10.466, 6.456, 16.215], [7.083, 8.47, 22.23], [1.837, 4.967, 22.221], [1.407, 1.464, 20.04], [2.948, 5.385, 18.062], [1.305, 2.984, 16.431], [3.598, 8.783, 16.421], [4.419, 10.218, 23.327], [1.506, 8.412, 20.107], [1.377, 6.954, 17.938], [7.677, 2.169, 17.074], [5.476, 3.106, 19.627], [1.836, 1.469, 22.22], [9.672, 6.719, 23.324], [7.303, 10.205, 18.125], [5.716, 4.968, 23.697], [2.391, 3.275, 18.293], [4.42, 6.717, 23.327], [5.671, 3.218, 21.742], [0.22, 10.116, 19.646], [9.645, 4.741, 19.791], [6.859, 4.848, 20.109], [3.274, 8.468, 23.749], [1.719, 9.069, 14.382], [0.467, 1.469, 23.692], [6.886, 1.586, 20.133], [4.171, 1.665, 20.162], [9.488, 0.782, 18.626], [0.632, 3.393, 19.59], [2.947, 10.219, 21.937], [8.196, 10.219, 21.94], [5.715, 8.468, 23.702], [6.116, 3.907, 17.748], [5.474, 7.172, 15.521], [5.232, 0.976, 12.383], [7.42, 7.515, 14.029], [3.524, 10.252, 14.739], [8.677, 9.026, 14.688], [5.263, 2.551, 15.107], [8.313, 5.527, 13.617], [1.506, 4.982, 16.492], [9.015, 5.117, 15.9], [1.637, 5.142, 19.987], [7.786, 0.534, 12.199], [8.226, 4.469, 17.97], [5.465, 3.689, 13.766], [4.008, 9.875, 18.993], [6.724, 6.57, 17.96], [6.194, 5.203, 14.409], [5.097, 1.562, 17.942], [4.16, 4.146, 12.649], [10.166, 7.069, 14.31], [1.302, 8.258, 12.596], [6.983, 8.531, 16.265], [5.946, 2.492, 16.678]]}, "structure_after_r2SCAN": {"cell_angstrom": [10.5, 10.5, 29.0], "elements": "O O O Si O Si Si Si Si O O O Si O O Si O O Si O Si O O Si O Si O Si O Si O O O O O Si O O Si O Si O O O O O O Si O O O O O O O Si O Si Si Si Si O Si O O O O O Si O O O O Hf O Hf Hf O O O O O O O O O Hf Hf O O O Hf O Hf O O O O Hf O Hf O O O Hf O Hf Hf O O O O Hf Hf Hf O Hf Hf O Hf O O O Hf Hf Hf O O O Hf O Hf O O O O O O O O Hf O O O O Ce O O Ce Ce O Ce O O O O Ce Al O O O O O O Ce O Al", "tags": "10100111100101111100001100001000111111010101001000010001111010110101010022122122122221112121112222212211211121221221111211112212122111212111122211111111111111111111111", "positions_angstrom": [[2.757, 5.088, 10.353], [8.64, 5.703, 7.527], [2.229, 9.797, 9.087], [5.654, 4.928, 6.717], [6.681, 10.021, 8.827], [5.9, 0.905, 9.115], [0.94, 4.026, 13.086], [3.247, 5.328, 11.917], [1.573, 4.787, 9.243], [6.353, 4.644, 8.164], [8.553, 8.902, 7.409], [1.418, 2.863, 12.047], [1.719, 0.686, 8.508], [9.099, 0.865, 15.807], [8.784, 6.738, 11.685], [9.211, 0.291, 11.356], [4.569, 0.445, 9.948], [9.737, 1.776, 11.007], [2.967, 1.622, 5.939], [2.766, 3.223, 5.628], [8.082, 9.222, 8.906], [2.188, 3.916, 7.997], [7.837, 7.724, 9.461], [0.605, 2.539, 10.695], [8.873, 7.211, 5.38], [7.969, 4.474, 8.374], [9.904, 9.843, 5.368], [2.728, 4.519, 6.582], [10.575, 3.834, 17.732], [0.227, 0.651, 5.909], [0.451, 7.987, 6.75], [4.494, 1.259, 5.446], [4.925, 9.248, 14.177], [9.048, 10.016, 9.939], [8.146, 4.973, 9.9], [2.716, 8.302, 9.364], [1.516, 1.605, 9.783], [6.208, 6.49, 10.986], [8.563, 2.838, 5.986], [3.138, 10.084, 12.149], [8.208, 5.837, 5.956], [6.696, 1.843, 10.209], [2.876, 1.287, 7.533], [6.857, 3.176, 12.594], [8.455, 3.114, 7.6], [5.592, 3.574, 5.852], [1.852, 5.378, 12.794], [9.53, 8.482, 6.196], [0.432, 0.506, 7.525], [6.58, 5.996, 5.909], [1.726, 0.815, 5.247], [1.727, 7.849, 10.586], [4.114, 5.325, 6.843], [0.811, 6.047, 8.536], [7.326, 1.817, 5.571], [7.778, 6.478, 10.47], [5.529, 9.028, 11.623], [4.581, 10.37, 11.486], [5.021, 7.574, 11.116], [1.43, 6.865, 7.284], [6.699, 1.78, 11.859], [1.761, 5.754, 6.133], [8.661, 1.425, 17.258], [0.375, 3.936, 9.921], [8.563, 4.352, 5.3], [3.872, 6.871, 12.086], [5.712, 1.647, 7.684], [4.248, 7.992, 9.768], [5.797, 2.002, 6.114], [10.118, 9.923, 12.383], [2.737, 7.598, 7.914], [9.898, 2.016, 5.605], [8.483, 3.962, 21.845], [9.957, 10.962, 23.229], [9.754, 9.207, 19.38], [9.959, 3.962, 23.229], [2.12, 9.211, 22.126], [1.812, 10.911, 18.084], [0.753, 5.71, 23.597], [3.233, 7.461, 21.842], [9.804, 8.894, 16.388], [5.954, 7.463, 21.648], [8.812, 2.213, 23.658], [3.561, 5.712, 23.656], [8.481, 7.465, 21.845], [4.148, 7.798, 18.84], [3.322, 1.882, 18.442], [2.98, 9.251, 18.149], [0.752, 9.212, 23.6], [1.225, 3.388, 14.522], [5.953, 10.962, 21.648], [6.112, 11.175, 19.465], [2.895, 2.118, 16.434], [0.402, 7.42, 19.545], [0.706, 3.961, 21.641], [6.001, 2.211, 23.604], [3.235, 3.962, 21.841], [8.812, 9.214, 23.658], [4.707, 3.96, 23.232], [6.857, 9.155, 19.814], [7.37, 2.213, 22.133], [3.56, 2.212, 23.655], [4.418, 6.481, 16.462], [9.601, 7.111, 17.975], [7.372, 5.713, 22.131], [9.891, 4.372, 12.972], [5.908, 7.182, 19.54], [8.26, 8.844, 17.838], [0.704, 10.96, 21.642], [4.628, 5.496, 19.41], [0.704, 7.462, 21.643], [8.813, 5.714, 23.657], [10.75, 7.068, 16.118], [7.368, 9.213, 22.135], [2.122, 5.71, 22.126], [1.677, 2.185, 19.951], [3.242, 6.068, 17.959], [1.568, 3.638, 16.385], [3.785, 9.543, 16.4], [4.704, 10.961, 23.232], [1.773, 9.134, 20.009], [1.653, 7.623, 17.824], [7.975, 2.848, 16.943], [5.74, 3.813, 19.549], [2.121, 2.212, 22.125], [9.957, 7.462, 23.229], [7.573, 10.89, 17.989], [6.002, 5.711, 23.602], [2.692, 3.989, 18.236], [4.705, 7.46, 23.232], [5.956, 3.961, 21.647], [0.475, 10.845, 19.544], [9.947, 5.473, 19.733], [7.153, 5.577, 20.011], [3.559, 9.212, 23.654], [1.82, 9.529, 14.379], [0.752, 2.213, 23.597], [7.186, 2.315, 20.032], [4.446, 2.39, 20.091], [9.785, 1.442, 18.426], [0.956, 4.125, 19.526], [3.232, 10.962, 21.842], [8.481, 10.963, 21.845], [6.0, 9.212, 23.607], [6.4, 4.555, 17.659], [5.793, 7.668, 15.331], [5.298, 1.056, 12.373], [7.681, 7.953, 14.006], [3.581, 10.709, 14.652], [8.845, 9.624, 14.55], [5.508, 3.046, 15.066], [8.573, 5.911, 13.621], [1.8, 5.628, 16.326], [9.29, 5.714, 15.882], [1.937, 5.89, 19.898], [7.847, 0.616, 12.223], [8.503, 5.144, 17.949], [5.677, 4.031, 13.624], [4.274, 10.568, 18.958], [7.014, 7.248, 17.858], [6.437, 5.57, 14.179], [5.4, 2.207, 17.894], [4.274, 4.312, 12.584], [10.475, 7.477, 14.17], [1.451, 8.506, 12.588], [7.216, 9.205, 16.116], [6.227, 3.118, 16.607]]}, "run_times": ["melt and quench of 2 cells with the learned potential PET-MAD, 64 runs (167 atoms): 2,063 to 5,557 s each on 4 vCPUs (AMD EPYC, Intel Xeon).", "r²SCAN relaxation, 128 runs (167 atoms): 404 to 10,695 s each on 16 vCPUs (AMD EPYC, Intel Xeon).", "HSE06 single point, 3 runs (167 atoms): 471 to 1,102 s each on 16 vCPUs (AMD EPYC, Intel Xeon)."]}